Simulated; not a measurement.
{"formula": "Nb3AuZn", "space_group": "P2_13", "property": "Bader charges", "method": {"name": "r²SCAN, with Bader's analysis of the density", "program": "our DFT code", "known_error": "In our tests on over 100 crystals, our DFT code's and VASP's mean charges of an element differed by 0.01 e in the median, and by about 0.3 e at most, in perchlorates, where our DFT code's match a calculation with all the electrons."}, "notes": ["A Bader charge is not an oxidation state: in a salt it's usually smaller, and in an alloy it also counts how the atoms share the space.", "Our own script averages the atoms' charges, and gives any maximum of the density on a bond between two like atoms of a non-metal or metalloid to those atoms.", "Electrons between the atoms, as in an electride, count as an atom's unless the density has a maximum there.", "The values leave out spin–orbit coupling."], "values": {"mean_charges_e": {"Nb": 0.55, "Au": -1.49, "Zn": -0.16}, "mean_basin_volumes_Å3": {"Nb": 16.8, "Au": 21.1, "Zn": 13.2}}, "structure": {"cell": {"a": 6.966}, "sites": [["Nb", "12b", 0.0429, 0.1298, 0.7983], ["Au", "4a", 0.5644, 0.5644, 0.5644], ["Zn", "4a", 0.1864, 0.1864, 0.1864]], "relaxed_in": "r²SCAN", "starting_structure": "a calculated one from the Materials Project"}, "ground_state": {"method": "r²SCAN", "program": "our DFT code", "energy_above_hull_meV_per_atom": 50, "magnetic_order": "none"}, "run_times": {"this_property": ["Our DFT code, r²SCAN single point with Bader charges (20 atoms, 250 k-points): 1.8 min on 4 vCPUs (Intel Xeon)."]}}